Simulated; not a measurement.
{"formula": "Ag5SbS4", "space_group": "Cmc2_1", "property": "point defect", "of": {"defect": "Fe on Sb's site"}, "method": {"name": "r²SCAN supercell at one k-point, searched from several starting structures in PBEsol, corrected for its size, and set against HSE06's band edges", "program": "VASP 6.6.1, with our DFT code for the band edges and the permittivity, and pydefect 0.10.1 for the correction", "known_error": "Twenty-nine levels of Ti to Cu, nearly all in tetrahedral semiconductors, were 0.2 eV from measured ones on average, but both in gaps of over 3.5 eV were 0.8 too high; formation energies were 0.5 eV off for Schottky and Frenkel pairs, nearly all in halides, and a like calculation of neutral oxygen vacancies was 0.8 eV off."}, "notes": ["The band edges are HSE06's, by our DFT code, 1.6 eV apart. Aligned by the mean electrostatic potential, HSE06's valence-band top lies 0.45 eV below r²SCAN's, and its conduction-band bottom 0.11 eV above r²SCAN's, whose gap is 1.00 eV with the supercell's settings. These values leave out spin–orbit coupling, which narrows the ground state's gap by 0.03 eV. Unless it is said below, a deep level stays put while those edges move, so its depth changes by that edge's shift.", "Only the nearest neighbours are listed, so longer bonds may be left out.", "The remaining notes are on the crystal's structure and ground state.", "r²SCAN puts Cu's and Ag's filled d levels too high, so such a compound's gap is typically 0.6 to 1.1 eV too narrow, and can close."], "caution": "Some of these results are doubtful; see the notes after them.", "values": {"stable_charges": null, "transition_levels": null, "formation_energy_with_fermi_level_at_valence_band_top_eV": null, "formation_energy_with_fermi_level_in_mid_gap_eV": null}, "structure": {"cell": {"a": 7.79, "b": 12.387, "c": 8.811}, "sites": [["Ag", "4a", 0, 0.1426, 0], ["Ag", "8b", 0.1927, 0.0592, 0.3485], ["Ag", "8b", 0.1845, 0.3776, 0.161], ["Sb", "4a", 0, 0.3267, 0.5645], ["S", "4a", 0, 0.0254, 0.6522], ["S", "4a", 0, 0.4843, 0.9713], ["S", "8b", 0.2318, 0.2659, 0.3974]], "relaxed_in": "r²SCAN", "starting_structure": "a measured one from the Crystallography Open Database"}, "ground_state": {"method": "r²SCAN", "program": "our DFT code", "energy_above_hull_meV_per_atom": 8, "magnetic_order": "none"}, "notes_on_the_results": {"notes": ["Charges from +1 to −3 were calculated, in a supercell of 60 atoms whose images lie 11.5 Å apart. There, at one mean-value k-point, away from Γ, VASP relaxed 26 defect structures with PBEsol, and then, with r²SCAN, the best at each charge that the defect held. A relaxation stops, often at its first step in the second functional, once it is predicted to gain under 4 meV more in the first or 8 meV in the second, and that gain is counted. One that runs out of steps may have up to 50 meV left. The size correction (after Kumagai and Oba) uses a static permittivity taken as 15.2 to 19.0 by axis. In our DFT code's perturbation theory with r²SCAN a polar vibration is too near zero in frequency to fix the permittivity, and that vibration is taken as real and very soft.", "The defect's levels aren't settled, since at a charge of −3 the whole cell rearranged. Started from the same rearrangement, the perfect supercell gains nothing that matters in PBEsol, so the rearrangement is the defect's own, and reaches too far for this cell.", "The study goes on without counting those runs of the defect, so none of the numbers below is settled. That leaves no calculated state at a charge of −3, though one there may be stable. It may lie far lower, so any formation energy below may be far too high, and any charge beyond those that were calculated is a guess. As the Fermi level rises through the gap, the defect's charge goes from 0 to −1. (0/−1) lies 0.62 eV above the valence-band top and 0.93 eV below the conduction-band bottom.", "At a charge of −1, with four unpaired electrons and 88% of the atoms' spin on one Fe, it has 3 S at 2.24 Å, where Sb had 3 S at 2.45 to 2.48 Å, and lies 1.0 Å off the site, and 2 Ag atoms have moved 1.2 to 1.3 Å towards the defect's site. At a charge of 0, with five unpaired electrons and 79% of the atoms' spin on one Fe, it has 3 S at 2.21 Å, where Sb had 3 S at 2.45 to 2.48 Å, and lies 0.9 Å off the site, and 2 Ag atoms have moved 0.8 to 1.0 Å off their sites.", "Formation energy, not settled: 1.15 eV with the Fermi level in mid-gap (1.31 eV at the valence-band top and 0.37 eV at the conduction-band bottom), under the conditions of growth that favour the defect most, with chemical potentials, counted from the elements at 0 K, of −1.02 eV for Fe and −0.40 eV for Sb, in equilibrium with solid Ag₂S from the Materials Project, solid Ag₃SbS₃ from the Materials Project and solid AgFeS₂ from the Materials Project. These energies put the crystal 8 meV per atom above its competing phases of other formulas, which is within the functional's error, so it is taken as level with them, which narrows the chemical potentials' range or fixes them.", "At a charge of 0 the defect can capture an electron from the conduction-band bottom, which frees 0.93 eV. Its luminescence isn't settled, since its levels aren't, so these numbers are only for information. The atoms then move, by 19.3 amu^½ Å in mass-weighted distance, and give 0.14 eV to phonons, so the emission peaks at 0.80 eV. Of that relaxation, 0.11 eV is the correction for the cell's size, mostly for the ions' polarisation beyond it. The motion and its forces are only those within the cell. They relax too little within the cell for the phonons' energy to be told from noise, but by a classical estimate the band is 0.20 eV wide at half its height at 300 K. As it came, that energy is 41 meV, for a Huang–Rhys factor of 3.3, which is only for information. The two states' parabolas cross 1.2 eV up, which is the classical barrier to capture without light. Any error in HSE06's gap passes into these energies.", "At a charge of 0, −1, −2 and −3 at least one starting structure didn't settle, or rearranged the whole cell, and is left out. Where Fe has a partly filled d or f shell, its levels are less sure, since r²SCAN misplaces such a shell.", "These further numbers aren't settled. A state at a charge of −3 isn't counted, since the whole cell rearranged. If it is counted, then by r²SCAN's own states, at +1, 0, −1, −2 and −3, the uncounted state at a charge of −3 misses being stable by 2.26 eV."]}, "run_times": {"this_property": ["Our DFT code, r²SCAN single point (20 atoms, 36 k-points): 21 s on 4 vCPUs (AMD EPYC).", "Our DFT code, HSE06 single point with band energies (20 atoms, 45 k-points, bands at 1 k-point): 5.5 min on 16 vCPUs (AMD EPYC).", "Our DFT code, r²SCAN single point with band energies (20 atoms, 48 k-points, bands at 4 k-points): 32 s on 4 vCPUs (AMD EPYC).", "Our DFT code, r²SCAN DFPT Γ-point phonons, permittivity and Born charges with their ground state (20 atoms, 60 k-points, further k-points of its own for the field's response): 5.0 min on 16 vCPUs (AMD EPYC).", "Our DFT code, r²SCAN DFPT Γ-point phonons with their ground state (20 atoms, 240 k-points): 7.7 min on 16 vCPUs (AMD EPYC).", "pydefect, finite-size charge corrections, 29 runs: 2 to 4 s each on 4 vCPUs, summing to 60 s.", "Its runs, timed or not, include those on the perfect crystal, and any on an element, but not those behind its hull of competing phases."]}}